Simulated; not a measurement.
{"material": "amorphous SiO₂/largely crystalline HfO₂ with an oxide layer of 75% Pm and 25% Ce", "family": "dipole layers between amorphous silica and largely crystalline hafnia", "design": {"dopant": "Ce", "codopant": "Pm", "share": 75}, "added_cations_1e14_per_cm2": {"Ce": 1.81, "Pm": 5.44}, "method": "Learned potentials made this structure. NEP89 quenched the two films, and PET-MAD relaxed them, and then, with every mass set to 25 u, melted the middle of the stack at 5000 K, held it at 3200 K for 4.5 ps, cooled it to 1400 K in 9 ps and then to 100 K, and relaxed it. r²SCAN in our DFT code at 500 eV (PAW, Γ point, dipole correction) then relaxed it for up to 12 steps, towards 0.12 eV/Å. Atoms tagged 0 stayed where the potentials put them, and those tagged 2 moved as one body. The undoped stacks' and crystalline oxides' values were calculated beforehand in our DFT code, with the same PAW files. A threshold shift is the vacuum step of a blank, which is the same stack with a layer of HfO₂, less this stack's. The learned potential is poor for open 4f shells, so it melted La in place of Pm, and only the DFT relaxation tells the two apart. There Pm is trivalent, with its 4f electrons held in the core, so their levels are left out of the gap.", "check_against_measurements": "This method missed its check: for six elements, differences between mean shifts were 0.32 V off, where 0.25 was allowed and predicting no change gives 0.44. That supports a large change's direction, and not its size. The other quantities are unchecked. No measured shift was compared for Ce. No measured shift was compared for Pm.", "limits": "There is no silicon channel, gate metal or fixed charge, and the layer was put at the interface by hand. The potentials have no explicit long-range electrostatics. PET-MAD's energies favour large dipoles more than r²SCAN's do, so it probably exaggerates differences between layers. The slab's free faces can set its gap. The melt's height is fixed by an assumed volume for each oxide, which the added thickness mostly repeats.", "note": "This is one small glass. Its step scatters from glass to glass by 0.6 to 1.2 V, depending on the layer, so only the mean of many is a prediction. A state's shares are as our DFT code divides it among the atoms, and another division would give other shares.", "caution": "Some of these results are doubtful; see the notes after them.", "zero_of_the_shifts": "The blank only adds HfO₂ to HfO₂, which should shift nothing, yet its vacuum step lies 0.26 ± 0.05 V from that of the stack with no layer, for an unknown cause. So the zero of these shifts is unsure by about that much, and those from the blank were mostly more negative than the measured ones.", "threshold_shift_of_all_cells_V": {"mean": -0.546, "standard_error": 0.064, "cells": 127, "mean_from_the_stack_with_no_layer": -0.279}, "r2SCAN": {"vacuum_step_hafnia_less_silica_eV": -0.959, "slab_gap_eV": 2.098, "highest_filled_state_shares": {"O": 0.96, "Si": 0.01, "Hf": 0.02, "Ce": 0.0, "Pm": 0.01}, "lowest_empty_state_shares": {"O": 0.04, "Si": 0.0, "Hf": 0.0, "Ce": 0.95, "Pm": 0.0}, "threshold_shift_V": -0.686, "largest_force_left_eV_per_angstrom": 0.269, "dopants": {"Ce": {"effective_coordination_number": 4.39, "oxygen_bond_angstrom": 2.192, "share_of_its_oxygens_on_Si": 0.45, "share_of_its_oxygens_on_Hf": 0.36}, "Pm": {"effective_coordination_number": 5.0, "oxygen_bond_angstrom": 2.334, "share_of_its_oxygens_on_Si": 0.65, "share_of_its_oxygens_on_Hf": 0.38}}, "Si_O_Si_bridges": 38, "oxygens_on_one_Si": 19, "O_O_bonds": 0}, "structure_from_the_learned_potentials": {"cell_angstrom": [10.5, 10.5, 29.0], "elements": "O Si Si O O Si Si O O Si O O Si O O O O O Si O O O O O O O O O Si O O Si O O O Si Si O O O Si O O O Si O O Si O O Si Si Si O Si O O O O Si O O Si Si Si O Si Si O O O O O O Hf O Hf Hf O O O O Hf Hf O Hf O O O O O O Hf Hf O O Hf Hf O O Hf O O Hf Hf O O O O Hf Hf O O Hf O O Hf O O O O O Hf O O Hf O Hf O Hf O O O O Hf O O O Hf O O O O Hf Ce O Pm O O O O Pm O O Pm O O O Ce O Pm Pm O O Pm", "tags": "011101000001011010001111010101010000000011110111101000111001010111011001112211222121221112221211221122122221111211211122121212111222221211221121111111111111111111111", "positions_angstrom": [[0.079, 10.281, 7.438], [7.932, 8.434, 10.109], [6.772, 5.652, 10.531], [1.07, 3.706, 9.635], [1.404, 2.57, 7.234], [7.044, 3.288, 8.903], [5.028, 10.358, 6.802], [2.867, 2.865, 5.124], [10.083, 4.404, 7.457], [9.795, 4.608, 5.846], [2.537, 8.238, 8.206], [7.613, 6.876, 9.838], [1.362, 2.436, 5.612], [6.918, 7.845, 13.34], [4.533, 0.401, 10.734], [9.0, 10.304, 5.278], [5.458, 6.226, 11.275], [5.268, 10.115, 8.381], [1.043, 3.939, 8.034], [8.203, 4.44, 5.495], [8.723, 9.076, 8.84], [3.018, 6.546, 11.941], [1.931, 3.688, 12.067], [8.762, 8.567, 11.472], [4.459, 1.349, 6.498], [9.845, 0.63, 9.877], [0.972, 0.906, 5.222], [4.2, 8.3, 10.218], [0.024, 10.211, 5.8], [5.181, 2.589, 12.084], [4.045, 9.175, 6.269], [4.869, 2.009, 10.632], [6.815, 3.069, 7.278], [0.403, 8.743, 5.279], [2.076, 5.134, 7.639], [9.358, 0.05, 8.49], [3.682, 5.298, 7.861], [0.218, 3.483, 5.085], [10.279, 6.094, 5.396], [7.656, 1.917, 5.159], [4.036, 6.736, 10.709], [9.791, 1.881, 12.171], [7.544, 4.865, 11.702], [1.572, 1.393, 10.799], [0.621, 7.326, 6.019], [3.703, 5.746, 9.435], [8.507, 3.322, 9.583], [5.101, 9.627, 9.928], [6.598, 9.294, 10.401], [2.228, 7.192, 5.808], [0.149, 0.79, 11.311], [4.264, 2.882, 5.97], [7.805, 0.562, 6.024], [8.265, 0.832, 7.569], [9.223, 3.409, 15.355], [6.129, 2.132, 9.614], [6.335, 4.724, 9.267], [6.435, 10.212, 6.02], [4.238, 3.925, 7.227], [1.776, 9.146, 16.814], [4.31, 6.599, 7.107], [0.774, 7.916, 10.247], [3.308, 7.849, 6.817], [2.113, 2.9, 10.686], [1.104, 7.94, 8.774], [0.487, 10.047, 12.258], [7.058, 3.302, 5.707], [8.135, 8.82, 12.987], [3.759, 4.426, 16.342], [5.545, 3.432, 5.09], [0.199, 7.421, 7.603], [10.111, 5.831, 12.119], [9.73, 7.124, 20.118], [7.14, 7.049, 20.167], [4.212, 3.821, 22.389], [0.33, 3.824, 23.863], [6.332, 8.834, 19.794], [0.678, 5.945, 16.298], [5.627, 5.576, 21.906], [3.097, 5.571, 22.101], [2.771, 0.32, 23.912], [8.531, 8.938, 18.911], [6.875, 2.07, 23.489], [0.604, 5.55, 19.743], [8.349, 5.571, 22.101], [6.876, 9.07, 23.489], [9.8, 2.166, 18.245], [1.584, 0.167, 19.808], [3.194, 9.262, 17.701], [8.021, 7.32, 23.913], [5.58, 3.824, 23.861], [5.624, 2.074, 21.904], [3.296, 4.118, 18.377], [1.626, 9.069, 23.491], [7.012, 3.621, 20.037], [9.759, 3.848, 20.275], [1.626, 5.57, 23.492], [4.213, 7.321, 22.39], [9.609, 0.387, 20.304], [9.029, 1.814, 15.423], [1.626, 2.07, 23.489], [0.33, 0.324, 23.863], [4.574, 2.594, 17.985], [9.463, 3.821, 22.389], [9.462, 7.323, 22.39], [0.329, 7.326, 23.865], [0.375, 2.075, 21.906], [1.771, 5.554, 18.007], [0.45, 9.313, 17.77], [8.348, 7.034, 18.215], [5.971, 5.387, 19.887], [3.098, 9.07, 22.101], [6.774, 0.299, 19.4], [8.468, 3.735, 18.545], [8.021, 0.32, 23.912], [9.338, 6.875, 16.366], [5.829, 3.74, 16.439], [1.653, 7.77, 19.83], [2.771, 7.318, 23.914], [3.098, 2.073, 22.1], [4.5, 7.818, 20.151], [8.348, 9.072, 22.101], [3.058, 9.23, 19.691], [2.772, 3.82, 23.915], [5.913, 5.655, 15.53], [9.462, 0.322, 22.388], [4.363, 0.268, 20.251], [5.684, 2.011, 19.61], [7.135, 5.371, 18.191], [4.211, 0.322, 22.388], [5.579, 0.325, 23.862], [0.377, 5.576, 21.907], [8.348, 2.072, 22.099], [5.579, 7.324, 23.865], [10.482, 9.08, 19.728], [0.376, 9.074, 21.905], [7.924, 10.392, 13.247], [4.526, 5.688, 18.538], [6.876, 5.57, 23.491], [5.626, 9.074, 21.906], [9.754, 5.385, 18.268], [4.429, 3.817, 20.257], [8.022, 3.82, 23.914], [0.513, 1.921, 19.841], [9.62, 4.069, 11.439], [9.43, 8.27, 13.873], [3.238, 4.694, 13.65], [1.654, 10.136, 15.573], [6.316, 8.076, 17.879], [8.748, 3.874, 13.847], [5.797, 2.686, 14.894], [10.176, 0.044, 14.511], [8.093, 4.082, 16.329], [7.008, 2.389, 17.85], [0.9, 7.634, 12.594], [1.596, 5.9, 14.426], [8.433, 9.794, 16.118], [1.929, 7.613, 16.29], [8.326, 0.41, 17.628], [1.729, 3.552, 19.581], [4.507, 7.073, 16.753], [7.145, 2.057, 13.196], [0.148, 4.05, 15.753], [3.574, 2.808, 10.011], [7.923, 6.155, 14.422]]}, "structure_after_r2SCAN": {"cell_angstrom": [10.5, 10.5, 29.0], "elements": "O Si Si O O Si Si O O Si O O Si O O O O O Si O O O O O O O O O Si O O Si O O O Si Si O O O Si O O O Si O O Si O O Si Si Si O Si O O O O Si O O Si Si Si O Si Si O O O O O O Hf O Hf Hf O O O O Hf Hf O Hf O O O O O O Hf Hf O O Hf Hf O O Hf O O Hf Hf O O O O Hf Hf O O Hf O O Hf O O O O O Hf O O Hf O Hf O Hf O O O O Hf O O O Hf O O O O Hf Ce O Pm O O O O Pm O O Pm O O O Ce O Pm Pm O O Pm", "tags": "011101000001011010001111010101010000000011110111101000111001010111011001112211222121221112221211221122122221111211211122121212111222221211221121111111111111111111111", "positions_angstrom": [[0.079, 10.281, 7.438], [7.874, 8.504, 10.088], [6.718, 5.697, 10.583], [1.127, 3.729, 9.629], [1.404, 2.57, 7.234], [7.013, 3.302, 8.903], [5.028, 10.358, 6.802], [2.867, 2.865, 5.124], [10.083, 4.404, 7.457], [9.795, 4.608, 5.846], [2.537, 8.238, 8.206], [7.494, 6.955, 9.87], [1.362, 2.436, 5.612], [6.933, 8.112, 13.282], [4.444, 0.424, 10.693], [9.0, 10.304, 5.278], [5.376, 6.211, 11.328], [5.268, 10.115, 8.381], [1.043, 3.939, 8.034], [8.203, 4.44, 5.495], [8.67, 9.098, 8.798], [2.882, 6.694, 11.885], [1.826, 3.791, 12.101], [8.768, 8.725, 11.406], [4.459, 1.349, 6.498], [9.84, 0.712, 9.834], [0.972, 0.906, 5.222], [4.214, 8.307, 10.192], [0.024, 10.211, 5.8], [5.519, 2.434, 12.08], [4.045, 9.175, 6.269], [4.95, 1.985, 10.674], [6.815, 3.069, 7.278], [0.403, 8.743, 5.279], [2.076, 5.134, 7.639], [9.358, 0.05, 8.49], [3.682, 5.298, 7.861], [0.218, 3.483, 5.085], [10.279, 6.094, 5.396], [7.656, 1.917, 5.159], [3.987, 6.763, 10.704], [9.777, 2.076, 12.042], [7.596, 4.997, 11.752], [1.595, 1.485, 10.785], [0.621, 7.326, 6.019], [3.689, 5.758, 9.435], [8.476, 3.351, 9.567], [5.069, 9.658, 9.926], [6.576, 9.397, 10.42], [2.228, 7.192, 5.808], [0.138, 0.939, 11.249], [4.264, 2.882, 5.97], [7.805, 0.562, 6.024], [8.265, 0.832, 7.569], [9.644, 3.801, 15.189], [6.081, 2.116, 9.515], [6.317, 4.73, 9.331], [6.435, 10.212, 6.02], [4.238, 3.925, 7.227], [2.022, 9.303, 16.551], [4.31, 6.599, 7.107], [0.726, 8.712, 10.049], [3.308, 7.849, 6.817], [2.148, 2.986, 10.753], [1.03, 8.284, 8.633], [0.456, 10.256, 12.273], [7.058, 3.302, 5.707], [8.141, 9.082, 12.919], [3.848, 4.961, 15.942], [5.545, 3.432, 5.09], [0.199, 7.421, 7.603], [10.252, 6.14, 11.241], [9.998, 7.715, 20.031], [7.397, 7.579, 19.837], [4.48, 4.37, 22.127], [0.598, 4.373, 23.601], [6.584, 9.372, 19.588], [0.682, 6.501, 16.149], [5.895, 6.125, 21.644], [3.366, 6.12, 21.839], [3.04, 0.869, 23.649], [8.729, 9.474, 18.694], [7.144, 2.619, 23.227], [0.827, 6.23, 19.526], [8.617, 6.12, 21.839], [7.144, 9.618, 23.227], [9.988, 2.715, 18.028], [1.765, 0.594, 19.308], [3.415, 9.513, 17.442], [8.289, 7.868, 23.651], [5.849, 4.373, 23.599], [5.893, 2.623, 21.642], [3.463, 4.667, 18.012], [1.895, 9.618, 23.229], [7.242, 4.238, 19.822], [10.051, 4.425, 20.005], [1.894, 6.119, 23.23], [4.481, 7.87, 22.128], [9.862, 0.895, 20.026], [9.47, 2.198, 15.253], [1.894, 2.619, 23.227], [0.599, 0.873, 23.6], [4.817, 3.172, 17.694], [9.732, 4.37, 22.127], [9.731, 7.872, 22.127], [0.598, 7.874, 23.603], [0.644, 2.624, 21.644], [1.928, 6.09, 17.794], [0.695, 9.062, 17.51], [8.362, 7.691, 17.736], [6.144, 5.979, 19.586], [3.367, 9.619, 21.839], [6.973, 0.868, 19.191], [8.734, 4.368, 18.354], [8.29, 0.869, 23.65], [9.299, 7.266, 15.984], [6.127, 4.225, 16.264], [1.943, 8.222, 19.722], [3.039, 7.867, 23.652], [3.366, 2.622, 21.838], [4.78, 8.292, 19.926], [8.616, 9.62, 21.839], [3.296, 9.688, 19.441], [3.04, 4.369, 23.653], [6.234, 6.086, 15.381], [9.73, 0.871, 22.126], [4.556, 0.777, 19.982], [5.907, 2.62, 19.371], [7.315, 5.884, 17.888], [4.48, 0.871, 22.126], [5.848, 0.874, 23.6], [0.646, 6.124, 21.645], [8.617, 2.621, 21.837], [5.848, 7.873, 23.602], [10.706, 9.55, 19.474], [0.645, 9.623, 21.643], [8.008, 10.659, 13.188], [4.718, 6.217, 18.173], [7.145, 6.119, 23.229], [5.895, 9.623, 21.644], [9.928, 6.11, 18.05], [4.656, 4.387, 19.977], [8.29, 4.369, 23.652], [0.763, 2.435, 19.554], [9.721, 4.258, 11.261], [9.463, 8.505, 13.732], [2.667, 5.128, 13.712], [1.692, 10.422, 15.479], [6.47, 8.618, 17.598], [9.206, 4.263, 13.67], [6.327, 3.052, 14.844], [10.229, 0.216, 14.434], [8.501, 4.507, 16.131], [7.256, 2.969, 17.701], [0.7, 7.921, 12.223], [1.032, 6.492, 14.115], [8.681, 10.196, 16.092], [2.354, 7.846, 15.864], [8.491, 1.014, 17.492], [2.02, 3.945, 19.23], [4.758, 7.513, 16.378], [7.462, 2.357, 13.093], [0.574, 4.473, 15.644], [3.665, 2.931, 10.246], [8.081, 6.379, 14.164]]}, "notes_on_the_results": {"known_limit": "Where our DFT code holds a lanthanide's 4f shell in the core, it uses pslibrary's PAW files with an added f projector. That projector was set by agreement with VASP, so a repeat in VASP isn't wholly independent. "}, "run_times": ["melt and quench of 2 cells with the learned potential PET-MAD, 64 runs (165 atoms): 2,588 to 6,067 s each on 4 vCPUs (AMD EPYC, Intel Xeon).", "r²SCAN relaxation in our DFT code, 128 runs (165 atoms): 529 to 2,604 s each on 16 vCPUs (AMD EPYC, Intel Xeon).", "HSE06 single point in our DFT code, 4 runs (165 atoms): 817 to 1,322 s each on 16 vCPUs (AMD EPYC, Intel Xeon)."]}